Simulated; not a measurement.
{"formula": "Nb2V4Co3N3", "space_group": "C2/c", "property": "plasma frequency and Fermi velocity", "method": {"name": "r²SCAN", "program": "The DFT code and BoltzTraP2 26.3.1", "known_error": "In our tests on 28 metals, its plasma frequencies missed the measured ones by 13% in the median and were mostly too high, most of all in the magnets Fe and FeSn, at 1.7 and 2.6 times the measured."}, "notes": ["BoltzTraP2 interpolated the bands from 1587 irreducible k-points. The sums over the Fermi surface are at 300 K, without spin–orbit coupling. The plasma frequency is Drude's, unscreened. All electrons are taken to have one mean free path λ, which isn't calculated. Correlations that make electrons heavier are left out.", "These are the figures of the magnetic order that is given, and can change much with that order.", "The remaining notes are on the crystal's structure and ground state.", "r²SCAN can give a metal moments that are too large, or that the real one lacks, and can choose the wrong order.", "r²SCAN puts the magnetic metals Cr, Fe and Co too low in energy beside many of their compounds, so this crystal's energy above the hull may be too high."], "values": {"plasma_frequency_eV": 2.04, "rms_fermi_velocity_1e5_m_per_s": 1.63, "resistivity_times_mean_free_path_1e-16_ohm_m2": 20.5, "lowest_plasma_frequency_eV": 1.73, "highest_plasma_frequency_eV": 2.2, "resistivity_times_mean_free_path_along_best_axis_1e-16_ohm_m2": 18.0, "resistivity_times_mean_free_path_along_worst_axis_1e-16_ohm_m2": 28.4, "spin_polarisation_of_current_percent": 18}, "structure": {"cell": {"a": 8.649, "b": 4.974, "c": 12.746, "beta": 103.24}, "sites": [["Nb", "8f", 0.0387, 0.0828, 0.8735], ["V", "8f", 0.1107, 0.4084, 0.0846], ["V", "8f", 0.2254, 0.4182, 0.4153], ["Co", "4e", 0, 0.4052, 0.25], ["Co", "8f", 0.2446, 0.3298, 0.749], ["N", "4c", 0.25, 0.25, 0], ["N", "8f", 0.0811, 0.2432, 0.5001]], "relaxed_in": "r²SCAN", "starting_structure": "a calculated one from the Open Quantum Materials Database"}, "ground_state": {"method": "r²SCAN", "program": "dft", "energy_above_hull_meV_per_atom": 78, "magnetic_order": "ferromagnetic"}, "notes_on_the_results": {"notes": ["The plasma frequency is 2.20 eV along b, 2.16 at 3° from a and 1.73 at 3° from the normal to the ab plane, with a root mean square of 2.04.", "The resistivity times λ is 18.0 × 10⁻¹⁶ Ω m² along b, 18.1 at 4° from a and 28.4 at 4° from the normal to the ab plane, with a harmonic mean of 20.5.", "The mean plasma frequency is 1.57 eV for the majority spin and 1.30 eV for the minority spin, which add in squares. In these sums the two spins have 0.35 and 0.31 states per eV and atom, with root-mean-square velocities of 1.72 and 1.52 × 10⁵ m/s. With one relaxation time, the current's spin polarisation is 18%, in favour of the majority spin."]}, "run_times": {"this_property": ["r²SCAN single point with band energies, 17 runs (24 atoms, 400 k-points, spin-polarised): from 61 s (bands at 205 k-points) to 3.3 min (bands at 231 k-points) on 16 vCPUs, summing to 40 min.", "BoltzTraP2, band interpolation and Boltzmann transport, 4 runs (24 atoms, 32 bands): from 7 s (82 irreducible k-points) to 25 s (1,587 irreducible k-points) on 4 vCPUs (AMD EPYC), summing to 48 s.", "Together these used 11 vCPU-hours."]}}